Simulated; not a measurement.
{"material": "TaRu on O-terminated diamond(001)", "family": "contacts to diamond", "design": {"semiconductor": "diamond", "face": "(001)", "contact": "TaRu", "termination": "O"}, "name": "TaRu on O-terminated diamond(001)", "semiconductor": "diamond", "semiconductor_face": "(001)", "contact": "TaRu", "contact_structure": "relaxed from COD 1523017", "contact_space_group": "P4/mmm", "spin": "none, so any magnetic order is left out", "terminating_element": "O", "segregated_element": null, "method": "Periodic cells of alternating semiconductor and contact, each with two interfaces and its own orientation of the contact, which takes the strain. The learned potential PET-MAD chose each cell's endings and arrangement. Our DFT code then relaxed all but the semiconductor's middle in r²SCAN (PAW, 480 eV). A barrier joins r²SCAN's Fermi level to the bulk's HSE06 band edges through the electrostatic potential in that middle, with spin–orbit coupling in the valence edge. It and the interface energy are means of the cell's two interfaces. The interface energy is against the bulk semiconductor and the strained contact, whose strain energy is the learned potential's, at the chemical potentials given, which are in the middle of any range that is left free, and against the pure element for any added atoms. That with no reservoir has each cell at the potentials that favour it least, of those that the two crystals allow. A relaxation has settled once its forces are under 0.12 eV/Å and the next step promises under 0.03 eV, or once they are under 0.35 eV/Å and two steps have gained under 0.03 eV.", "check_against_measurements": {"summary": "This method failed its comparison with measurements on such contacts. Against published hole barriers of 38 contacts on bare or terminated diamond, it was 0.62 eV off (root mean square), and 0.31 eV too high on average. The difference between two contacts or terminations was 0.66 eV off, which ties with the 0.67 eV of predicting none. Compounds and interface energies are unchecked. That comparison came before terminated faces were made to keep their order, and a rerun of most of those cases was no better. The calculated gap is 5.30 eV, against a measured 5.47 (as quoted by Baumann and Nemanich, Journal of Applied Physics 83, 2072, 1998). So these values are this method's, and aren't known to be a real contact's.", "properties": {}}, "notes": ["the interface energy includes the added atoms' binding, against their own gas or crystal, so it can be negative", "every interface is clean and at 0 K; the search lets the outer 3 to 4 Å of each crystal mix, which for a reactive metal can take up most or all of the contact, as that may be only 11 Å thick", "the search is short and can miss the lowest arrangement, and the barriers have no image lowering or band bending", "the k-mesh is shifted to leave out the zone's centre, so states at a band's very edge aren't sampled; a negative barrier means that the Fermi level lies in the band, and its size is rough", "VASP supplied the band edges' small steps from the k-mesh to the true extrema, and the spin–orbit shift", "each face has one terminating atom for each of its outer atoms, and the search favoured arrangements that keep that layer on it under the contact"], "caution": "Some of these results are doubtful; see the notes after them.", "electron_barrier_eV": 3.18, "hole_barrier_eV": 2.11, "hse06_band_gap_eV": 5.3, "interface_energy_J_per_m2": -2.52, "interface_energy_with_no_reservoir_J_per_m2": -2.52, "values_are": "means over the cells", "cells_without_a_result": 0, "barrier_standard_error_eV": 0.26, "barrier_standard_error_is": "from the 0.52 eV by which such a contact's cells usually scatter", "chemical_potentials_against_the_elements_eV": {"C": 0.0, "Ta": -0.35, "Ru": -0.35}, "cells": [{"contact_face": "(110)", "contact_strains_percent": [3.5, -2.1], "area_angstrom2": 44.4, "formula": "C133O14Ru21Ta21", "electron_barrier_eV": 3.46, "hole_barrier_eV": 1.84, "interface_energy_J_per_m2": -2.49, "rough_electron_barriers_at_the_semiconductors_upper_and_lower_faces_from_the_field_in_its_middle_eV": [3.51, 3.41], "k_mesh": [6, 4, 1], "largest_force_eV_per_angstrom": 0.244, "relaxation_settled": true, "thickest_mixed_layer_angstrom": 0.0, "contact_atoms": 42, "contact_atoms_over_3.6_angstrom_from_the_semiconductors": 30, "structure_from_the_learned_potential": {"lattice_angstrom": [[2.518, 5.035, 0.0], [-7.553, 2.518, 0.0], [-3.003, 0.206, 34.876]], "species": ["Ru", "Ta", "Ta", "Ta", "Ru", "Ru", "Ru", "Ru", "Ru", "Ta", "Ta", "Ta", "O", "O", "O", "O", "O", "O", "O", "C", "C", "C", "C", "C", "C", "C", "C", "C", "C", "C", "C", "C", "C", "C", "C", "C", "C", "C", "C", "C", "C", "C", "C", "C", "C", "C", "C", "C", "C", "C", "C", "C", "C", "C", "C", "C", "C", "C", "C", "C", "C", "C", "C", "C", "C", "C", "C", "C", "C", "C", "C", "C", "C", "C", "C", "C", "C", "C", "C", "C", "C", "C", "C", "C", "C", "C", "C", "C", "C", "C", "C", "C", "C", "C", "C", "C", "C", "C", "C", "C", "C", "C", "C", "C", "C", "C", "C", "C", "C", "C", "C", "C", "C", "C", "C", "C", "C", "C", "C", "C", "C", "C", "C", "C", "C", "C", "C", "C", "C", "C", "C", "C", "C", "C", "C", "C", "C", "C", "C", "C", "C", "C", "C", "C", "C", "C", "C", "C", "C", "C", "C", "C", "O", "O", "O", "O", "O", "O", "O", "Ta", "Ta", "Ta", "Ru", "Ru", "Ru", "Ru", "Ta", "Ta", "Ru", "Ta", "Ru", "Ru", "Ru", "Ru", "Ta", "Ta", "Ta", "Ru", "Ru", "Ru", "Ta", "Ta", "Ta", "Ru", "Ru", "Ru", "Ta", "Ta", "Ta"], "cartesian_positions_angstrom": [[-2.708, 4.841, -13.194], [-0.255, 3.758, -13.078], [-3.692, 2.187, -12.995], [-4.58, 6.551, -13.016], [-5.819, 4.039, -13.024], [-1.268, 1.073, -12.932], [-1.628, 3.395, -11.137], [-3.064, 6.777, -11.126], [1.354, 3.721, -11.116], [-4.11, 3.984, -10.792], [0.245, 1.232, -10.608], [-2.691, 1.052, -10.474], [-1.242, 2.29, -9.33], [1.274, 5.055, -9.284], [-3.747, 2.447, -9.287], [-3.755, 5.108, -9.271], [-6.301, 2.578, -9.244], [-1.251, 4.988, -9.23], [-6.274, 4.952, -9.193], [-3.784, 5.495, -7.972], [-1.248, 2.042, -7.96], [-6.309, 2.108, -7.96], [-3.779, 2.082, -7.948], [1.25, 2.536, -7.948], [-1.273, 5.446, -7.932], [1.267, 5.416, -7.929], [-5.042, 5.099, -7.159], [-0.006, 2.462, -7.156], [-2.512, 2.428, -7.145], [-5.04, 2.436, -7.131], [-2.53, 5.121, -7.13], [-0.013, 5.102, -7.115], [-5.037, 7.54, -7.112], [-2.523, 3.775, -6.321], [-5.016, 3.76, -6.296], [-0.027, 3.781, -6.282], [-5.092, 6.304, -6.2], [0.046, 1.237, -6.205], [-2.512, 1.258, -6.155], [-2.528, 6.29, -6.158], [-3.771, 3.769, -5.388], [-1.276, 3.775, -5.382], [-6.268, 3.775, -5.35], [1.23, 3.773, -5.337], [-1.246, 1.258, -5.309], [-3.784, 1.253, -5.296], [-3.794, 6.301, -5.321], [1.255, 2.511, -4.451], [-1.253, 2.526, -4.451], [-3.78, 5.03, -4.464], [-3.77, 2.52, -4.45], [1.256, 5.031, -4.441], [-1.262, 5.025, -4.447], [-6.293, 2.52, -4.446], [0.0, 0.0, -3.561], [0.0, 2.518, -3.561], [-5.036, 2.518, -3.561], [-5.036, 5.036, -3.561], [0.0, 5.036, -3.561], [-2.518, 2.518, -3.561], [-2.518, 5.036, -3.561], [0.0, 1.259, -2.67], [0.0, 3.777, -2.67], [-5.036, 3.777, -2.67], [-5.036, 6.294, -2.67], [-2.518, 1.259, -2.67], [-2.518, 3.777, -2.67], [-2.518, 6.294, -2.67], [-3.777, 6.294, -1.78], [-6.294, 3.777, -1.78], [-3.777, 1.259, -1.78], [-3.777, 3.777, -1.78], [1.259, 3.777, -1.78], [-1.259, 1.259, -1.78], [-1.259, 3.777, -1.78], [-6.294, 2.518, -0.89], [1.259, 2.518, -0.89], [-3.777, 2.518, -0.89], [-3.777, 5.036, -0.89], [1.259, 5.036, -0.89], [-1.259, 2.518, -0.89], [-1.259, 5.036, -0.89], [-2.518, 5.036, 0.0], [-5.036, 2.518, 0.0], [0.0, 5.036, 0.0], [-2.518, 2.518, 0.0], [-5.036, 5.036, 0.0], [0.0, 0.0, 0.0], [0.0, 2.518, 0.0], [-2.518, 6.294, 0.89], [-5.036, 3.777, 0.89], [-2.518, 1.259, 0.89], [-2.518, 3.777, 0.89], [-5.036, 6.294, 0.89], [0.0, 1.259, 0.89], [0.0, 3.777, 0.89], [-1.259, 3.777, 1.78], [-3.777, 1.259, 1.78], [1.259, 3.777, 1.78], [-1.259, 1.259, 1.78], [-3.777, 3.777, 1.78], [-3.777, 6.294, 1.78], [-6.294, 3.777, 1.78], [-1.259, 5.036, 2.67], [-3.777, 2.518, 2.67], [1.259, 5.036, 2.67], [-1.259, 2.518, 2.67], [-3.777, 5.036, 2.67], [-6.294, 2.518, 2.67], [1.259, 2.518, 2.67], [0.0, 2.518, 3.561], [0.0, 5.036, 3.561], [-5.036, 5.036, 3.561], [0.0, 0.0, 3.561], [-2.518, 2.518, 3.561], [-2.518, 5.036, 3.561], [-5.036, 2.518, 3.561], [-2.519, 3.777, 4.442], [-2.514, 1.257, 4.449], [0.003, 3.776, 4.444], [0.007, 1.262, 4.449], [-5.039, 3.774, 4.452], [-2.52, 6.298, 4.458], [-5.041, 6.291, 4.454], [-3.778, 3.761, 5.321], [-1.253, 3.791, 5.321], [-1.248, 1.243, 5.336], [-3.768, 1.252, 5.341], [-3.787, 6.314, 5.346], [-6.298, 3.794, 5.357], [1.252, 3.753, 5.357], [-3.771, 5.009, 6.18], [-1.253, 2.546, 6.175], [-3.776, 2.489, 6.235], [1.266, 4.969, 6.24], [-1.252, 5.056, 6.248], [-6.307, 2.59, 6.247], [1.247, 2.508, 6.302], [-2.477, 2.511, 7.059], [-2.541, 5.042, 7.083], [-4.975, 5.027, 7.142], [-5.05, 2.516, 7.14], [0.034, 5.003, 7.15], [-0.082, 2.52, 7.178], [2.498, 5.039, 7.188], [-2.15, 1.258, 7.898], [-2.49, 3.778, 7.91], [-2.947, 6.294, 7.946], [-4.617, 6.297, 7.95], [-0.522, 1.27, 8.02], [-4.883, 3.772, 8.039], [-0.067, 3.742, 8.109], [-3.596, 3.762, 8.74], [-1.371, 3.821, 8.779], [-5.734, 3.794, 9.06], [-2.698, 1.287, 9.129], [-2.579, 6.28, 9.244], [-4.992, 6.221, 9.328], [-0.376, 1.465, 9.405], [0.944, 2.759, 10.204], [-3.534, 5.674, 10.825], [-0.369, 6.091, 10.962], [2.043, 5.074, 11.017], [-4.883, 3.258, 11.154], [-1.66, 3.873, 11.142], [-5.087, 5.429, 13.065], [-6.576, 3.048, 12.991], [0.108, 3.932, 12.989], [-2.035, 6.055, 13.112], [-3.252, 3.538, 13.078], [-1.488, 1.642, 13.16], [1.466, 4.638, 15.298], [-4.718, 3.275, 15.267], [-1.657, 3.886, 15.283], [0.446, 2.036, 15.303], [-3.741, 5.962, 15.282], [-2.939, 1.304, 15.259], [-5.242, 5.262, 17.438], [-1.988, 6.079, 17.444], [-1.515, 1.679, 17.458], [-6.68, 2.82, 17.429], [-3.277, 3.629, 17.455], [0.014, 4.041, 17.438], [-4.736, 3.221, 19.584], [-1.652, 3.935, 19.607], [1.418, 4.618, 19.59], [-3.762, 5.951, 19.603], [-2.919, 1.419, 19.684], [0.422, 1.925, 19.626]]}, "structure_relaxed_in_r2scan": {"lattice_angstrom": [[2.518, 5.035, 0.0], [-7.553, 2.518, 0.0], [-2.981, 0.251, 34.876]], "species": ["Ru", "Ta", "Ta", "Ta", "Ru", "Ru", "Ru", "Ru", "Ru", "Ta", "Ta", "Ta", "O", "O", "O", "O", "O", "O", "O", "C", "C", "C", "C", "C", "C", "C", "C", "C", "C", "C", "C", "C", "C", "C", "C", "C", "C", "C", "C", "C", "C", "C", "C", "C", "C", "C", "C", "C", "C", "C", "C", "C", "C", "C", "C", "C", "C", "C", "C", "C", "C", "C", "C", "C", "C", "C", "C", "C", "C", "C", "C", "C", "C", "C", "C", "C", "C", "C", "C", "C", "C", "C", "C", "C", "C", "C", "C", "C", "C", "C", "C", "C", "C", "C", "C", "C", "C", "C", "C", "C", "C", "C", "C", "C", "C", "C", "C", "C", "C", "C", "C", "C", "C", "C", "C", "C", "C", "C", "C", "C", "C", "C", "C", "C", "C", "C", "C", "C", "C", "C", "C", "C", "C", "C", "C", "C", "C", "C", "C", "C", "C", "C", "C", "C", "C", "C", "C", "C", "C", "C", "C", "C", "O", "O", "O", "O", "O", "O", "O", "Ta", "Ta", "Ta", "Ru", "Ru", "Ru", "Ru", "Ta", "Ta", "Ru", "Ta", "Ru", "Ru", "Ru", "Ru", "Ta", "Ta", "Ta", "Ru", "Ru", "Ru", "Ta", "Ta", "Ta", "Ru", "Ru", "Ru", "Ta", "Ta", "Ta"], "cartesian_positions_angstrom": [[-2.614, 4.936, -13.229], [-0.229, 3.653, -13.097], [-3.668, 2.333, -13.06], [-4.59, 6.593, -13.03], [-5.838, 4.068, -13.023], [-1.309, 1.097, -12.969], [-1.709, 3.427, -11.153], [-2.988, 6.75, -11.183], [1.327, 3.726, -11.157], [-4.167, 4.012, -10.75], [0.284, 1.211, -10.596], [-2.714, 1.08, -10.561], [-1.234, 2.299, -9.347], [1.27, 5.037, -9.312], [-3.744, 2.458, -9.284], [-3.74, 5.046, -9.209], [-6.31, 2.481, -9.273], [-1.258, 5.024, -9.241], [-6.246, 4.822, -9.186], [-3.781, 5.47, -7.942], [-1.248, 2.042, -7.981], [-6.302, 2.105, -7.963], [-3.776, 2.082, -7.95], [1.261, 2.515, -7.942], [-1.268, 5.458, -7.945], [1.269, 5.399, -7.95], [-5.043, 5.098, -7.139], [-0.001, 2.474, -7.165], [-2.509, 2.436, -7.154], [-5.031, 2.449, -7.137], [-2.52, 5.12, -7.125], [-0.004, 5.099, -7.127], [-5.032, 7.543, -7.12], [-2.515, 3.779, -6.32], [-5.008, 3.768, -6.287], [-0.028, 3.786, -6.285], [-5.083, 6.308, -6.197], [0.052, 1.244, -6.211], [-2.51, 1.255, -6.165], [-2.52, 6.302, -6.155], [-3.764, 3.774, -5.381], [-1.27, 3.776, -5.381], [-6.265, 3.776, -5.352], [1.233, 3.778, -5.342], [-1.242, 1.252, -5.324], [-3.773, 1.258, -5.298], [-3.79, 6.308, -5.312], [1.258, 2.516, -4.454], [-1.254, 2.518, -4.46], [-3.78, 5.036, -4.457], [-3.774, 2.523, -4.451], [1.254, 5.034, -4.442], [-1.262, 5.028, -4.449], [-6.291, 2.528, -4.441], [0.0, 0.0, -3.561], [0.0, 2.518, -3.561], [-5.036, 2.518, -3.561], [-5.036, 5.036, -3.561], [0.0, 5.036, -3.561], [-2.518, 2.518, -3.561], [-2.518, 5.036, -3.561], [0.0, 1.259, -2.67], [0.0, 3.777, -2.67], [-5.036, 3.777, -2.67], [-5.036, 6.294, -2.67], [-2.518, 1.259, -2.67], [-2.518, 3.777, -2.67], [-2.518, 6.294, -2.67], [-3.777, 6.294, -1.78], [-6.294, 3.777, -1.78], [-3.777, 1.259, -1.78], [-3.777, 3.777, -1.78], [1.259, 3.777, -1.78], [-1.259, 1.259, -1.78], [-1.259, 3.777, -1.78], [-6.294, 2.518, -0.89], [1.259, 2.518, -0.89], [-3.777, 2.518, -0.89], [-3.777, 5.036, -0.89], [1.259, 5.036, -0.89], [-1.259, 2.518, -0.89], [-1.259, 5.036, -0.89], [-2.518, 5.036, 0.0], [-5.036, 2.518, 0.0], [0.0, 5.036, 0.0], [-2.518, 2.518, 0.0], [-5.036, 5.036, 0.0], [0.0, 0.0, 0.0], [0.0, 2.518, 0.0], [-2.518, 6.294, 0.89], [-5.036, 3.777, 0.89], [-2.518, 1.259, 0.89], [-2.518, 3.777, 0.89], [-5.036, 6.294, 0.89], [0.0, 1.259, 0.89], [0.0, 3.777, 0.89], [-1.259, 3.777, 1.78], [-3.777, 1.259, 1.78], [1.259, 3.777, 1.78], [-1.259, 1.259, 1.78], [-3.777, 3.777, 1.78], [-3.777, 6.294, 1.78], [-6.294, 3.777, 1.78], [-1.259, 5.036, 2.67], [-3.777, 2.518, 2.67], [1.259, 5.036, 2.67], [-1.259, 2.518, 2.67], [-3.777, 5.036, 2.67], [-6.294, 2.518, 2.67], [1.259, 2.518, 2.67], [0.0, 2.518, 3.561], [0.0, 5.036, 3.561], [-5.036, 5.036, 3.561], [0.0, 0.0, 3.561], [-2.518, 2.518, 3.561], [-2.518, 5.036, 3.561], [-5.036, 2.518, 3.561], [-2.521, 3.777, 4.438], [-2.51, 1.254, 4.449], [0.0, 3.778, 4.448], [-0.001, 1.262, 4.451], [-5.04, 3.776, 4.445], [-2.522, 6.299, 4.451], [-5.043, 6.292, 4.453], [-3.782, 3.763, 5.321], [-1.258, 3.793, 5.323], [-1.25, 1.245, 5.337], [-3.77, 1.257, 5.336], [-3.788, 6.307, 5.336], [-6.299, 3.798, 5.352], [1.254, 3.756, 5.356], [-3.774, 5.013, 6.175], [-1.258, 2.543, 6.174], [-3.778, 2.489, 6.234], [1.262, 4.974, 6.236], [-1.252, 5.06, 6.246], [-6.308, 2.588, 6.24], [1.245, 2.513, 6.3], [-2.481, 2.519, 7.062], [-2.548, 5.05, 7.079], [-4.975, 5.036, 7.128], [-5.052, 2.527, 7.129], [0.032, 5.001, 7.146], [-0.083, 2.521, 7.175], [2.496, 5.046, 7.184], [-2.16, 1.259, 7.894], [-2.496, 3.788, 7.919], [-2.945, 6.304, 7.934], [-4.61, 6.299, 7.939], [-0.53, 1.278, 8.021], [-4.889, 3.783, 8.018], [-0.064, 3.74, 8.093], [-3.613, 3.772, 8.738], [-1.37, 3.834, 8.773], [-5.761, 3.78, 9.012], [-2.703, 1.306, 9.111], [-2.572, 6.273, 9.222], [-4.983, 6.226, 9.314], [-0.4, 1.466, 9.416], [0.954, 2.757, 10.19], [-3.508, 5.766, 10.83], [-0.332, 6.304, 10.956], [2.072, 5.062, 11.03], [-4.887, 3.426, 11.201], [-1.553, 4.042, 11.179], [-5.123, 5.456, 13.15], [-6.508, 2.993, 13.037], [0.172, 4.12, 13.062], [-1.968, 6.122, 13.144], [-3.178, 3.626, 13.081], [-1.339, 1.72, 13.173], [1.61, 4.755, 15.308], [-4.712, 3.3, 15.271], [-1.586, 3.958, 15.281], [0.495, 2.155, 15.354], [-3.651, 5.921, 15.295], [-2.868, 1.41, 15.266], [-5.222, 5.328, 17.437], [-1.921, 6.136, 17.44], [-1.382, 1.795, 17.466], [-6.594, 2.857, 17.452], [-3.218, 3.661, 17.448], [0.089, 4.229, 17.463], [-4.734, 3.294, 19.559], [-1.602, 4.013, 19.615], [1.518, 4.729, 19.601], [-3.697, 5.957, 19.585], [-2.884, 1.49, 19.677], [0.456, 2.082, 19.64]]}}, {"contact_face": "(001)", "contact_strains_percent": [4.5, 4.5], "area_angstrom2": 50.7, "formula": "C152O16Ru25Ta25", "electron_barrier_eV": 3.16, "hole_barrier_eV": 2.14, "interface_energy_J_per_m2": -2.61, "rough_electron_barriers_at_the_semiconductors_upper_and_lower_faces_from_the_field_in_its_middle_eV": [2.97, 3.35], "k_mesh": [4, 4, 1], "largest_force_eV_per_angstrom": 0.263, "relaxation_settled": false, "thickest_mixed_layer_angstrom": 0.0, "contact_atoms": 50, "contact_atoms_over_3.6_angstrom_from_the_semiconductors": 40, "structure_from_the_learned_potential": {"lattice_angstrom": [[5.035, 5.035, 0.0], [-5.035, 5.035, 0.0], [1.365, -2.987, 35.723]], "species": ["Ta", "Ta", "Ta", "Ta", "Ta", "Ru", "Ru", "Ru", "Ru", "Ru", "Ta", "Ta", "Ta", "Ta", "Ta", "O", "O", "O", "O", "O", "O", "O", "O", "C", "C", "C", "C", "C", "C", "C", "C", "C", "C", "C", "C", "C", "C", "C", "C", "C", "C", "C", "C", "C", "C", "C", "C", "C", "C", "C", "C", "C", "C", "C", "C", "C", "C", "C", "C", "C", "C", "C", "C", "C", "C", "C", "C", "C", "C", "C", "C", "C", "C", "C", "C", "C", "C", "C", "C", "C", "C", "C", "C", "C", "C", "C", "C", "C", "C", "C", "C", "C", "C", "C", "C", "C", "C", "C", "C", "C", "C", "C", "C", "C", "C", "C", "C", "C", "C", "C", "C", "C", "C", "C", "C", "C", "C", "C", "C", "C", "C", "C", "C", "C", "C", "C", "C", "C", "C", "C", "C", "C", "C", "C", "C", "C", "C", "C", "C", "C", "C", "C", "C", "C", "C", "C", "C", "C", "C", "C", "C", "C", "C", "C", "C", "C", "C", "C", "C", "C", "C", "C", "C", "C", "C", "C", "C", "C", "C", "C", "C", "C", "C", "C", "C", "O", "O", "O", "O", "O", "O", "O", "O", "Ru", "Ru", "Ru", "Ru", "Ru", "Ta", "Ta", "Ta", "Ta", "Ta", "Ru", "Ru", "Ru", "Ru", "Ru", "Ta", "Ta", "Ta", "Ta", "Ta", "Ru", "Ru", "Ru", "Ru", "Ru", "Ta", "Ta", "Ta", "Ta", "Ta", "Ru", "Ru", "Ru", "Ru", "Ru"], "cartesian_positions_angstrom": [[2.841, 3.257, -13.019], [-0.239, 4.246, -13.005], [-3.295, 5.29, -12.934], [0.832, 7.216, -13.046], [3.935, 6.236, -12.774], [-2.304, 3.251, -11.517], [-0.208, 9.02, -11.493], [1.77, 5.309, -11.496], [0.951, 2.521, -11.435], [-1.237, 6.216, -11.508], [-3.516, 5.34, -9.885], [0.958, 7.149, -9.784], [2.934, 3.326, -9.799], [-0.441, 4.216, -9.816], [3.831, 6.267, -9.703], [-0.213, 2.649, -8.441], [2.749, 4.897, -8.442], [-2.203, 4.854, -8.452], [-0.316, 7.731, -8.413], [0.128, 0.161, -8.344], [2.411, 7.365, -8.338], [0.266, 5.189, -8.26], [2.281, 2.374, -8.229], [-0.482, 2.552, -7.08], [3.012, 4.994, -7.079], [-1.999, 4.999, -7.086], [-0.516, 7.569, -7.057], [4.66, 5.059, -7.04], [-2.13, 2.482, -7.04], [-0.358, 5.068, -7.019], [-2.146, 7.508, -6.993], [2.595, 6.272, -6.247], [-0.072, 1.274, -6.249], [-0.075, 8.811, -6.249], [-2.438, 3.761, -6.251], [-0.08, 3.785, -6.234], [2.601, 3.76, -6.231], [-2.433, 6.262, -6.223], [-0.083, 6.304, -6.223], [1.259, 6.295, -5.42], [1.259, 1.246, -5.419], [1.258, 8.805, -5.43], [1.259, 3.774, -5.42], [-1.258, 3.767, -5.26], [-1.253, 1.255, -5.279], [-1.255, 6.28, -5.25], [3.784, 3.777, -5.26], [-3.782, 5.022, -4.497], [1.265, 7.553, -4.492], [1.254, 5.034, -4.497], [1.265, 2.512, -4.494], [-1.259, 5.026, -4.402], [-1.261, 2.506, -4.41], [3.778, 5.035, -4.411], [-1.259, 7.546, -4.404], [0.0, 0.0, -3.561], [0.0, 2.518, -3.561], [-2.518, 2.518, -3.561], [-2.518, 5.036, -3.561], [2.518, 2.518, -3.561], [2.518, 5.036, -3.561], [0.0, 5.036, -3.561], [0.0, 7.553, -3.561], [0.0, 1.259, -2.67], [0.0, 3.777, -2.67], [-2.518, 3.777, -2.67], [-2.518, 6.294, -2.67], [2.518, 3.777, -2.67], [2.518, 6.294, -2.67], [0.0, 6.294, -2.67], [0.0, 8.812, -2.67], [-3.777, 3.777, -1.78], [1.259, 1.259, -1.78], [-1.259, 1.259, -1.78], [-1.259, 3.777, -1.78], [-1.259, 6.294, -1.78], [3.777, 3.777, -1.78], [1.259, 3.777, -1.78], [1.259, 6.294, -1.78], [-3.777, 5.036, -0.89], [1.259, 2.518, -0.89], [-1.259, 2.518, -0.89], [-1.259, 5.036, -0.89], [-1.259, 7.553, -0.89], [3.777, 5.036, -0.89], [1.259, 5.036, -0.89], [1.259, 7.553, -0.89], [-2.518, 2.518, 0.0], [-2.518, 5.036, 0.0], [0.0, 0.0, 0.0], [0.0, 2.518, 0.0], [0.0, 5.036, 0.0], [0.0, 7.553, 0.0], [2.518, 2.518, 0.0], [2.518, 5.036, 0.0], [-2.518, 3.777, 0.89], [-2.518, 6.294, 0.89], [0.0, 1.259, 0.89], [0.0, 3.777, 0.89], [0.0, 6.294, 0.89], [0.0, 8.812, 0.89], [2.518, 3.777, 0.89], [2.518, 6.294, 0.89], [-1.259, 1.259, 1.78], [-1.259, 3.777, 1.78], [-3.777, 3.777, 1.78], [1.259, 1.259, 1.78], [1.259, 3.777, 1.78], [1.259, 6.294, 1.78], [-1.259, 6.294, 1.78], [3.777, 3.777, 1.78], [-1.259, 2.518, 2.67], [-1.259, 5.036, 2.67], [-3.777, 5.036, 2.67], [1.259, 2.518, 2.67], [1.259, 5.036, 2.67], [1.259, 7.553, 2.67], [-1.259, 7.553, 2.67], [3.777, 5.036, 2.67], [0.0, 0.0, 3.561], [0.0, 2.518, 3.561], [-2.518, 2.518, 3.561], [-2.518, 5.036, 3.561], [2.518, 2.518, 3.561], [2.518, 5.036, 3.561], [0.0, 5.036, 3.561], [0.0, 7.553, 3.561], [-2.521, 3.781, 4.449], [-0.005, 1.256, 4.452], [-0.004, 6.293, 4.45], [0.003, 3.781, 4.45], [-2.522, 6.287, 4.45], [2.516, 3.782, 4.448], [-0.002, 8.812, 4.45], [2.517, 6.292, 4.451], [-1.253, 3.783, 5.332], [1.256, 8.819, 5.34], [1.257, 6.292, 5.337], [-3.781, 6.293, 5.341], [-1.257, 1.249, 5.341], [-1.268, 6.303, 5.338], [1.261, 3.775, 5.338], [3.768, 3.772, 5.334], [-1.248, 2.519, 6.203], [1.268, 7.552, 6.213], [-1.266, 7.56, 6.229], [1.252, 2.52, 6.228], [-3.781, 5.035, 6.242], [1.258, 5.036, 6.231], [-1.268, 5.042, 6.232], [3.777, 5.022, 6.242], [-2.482, 2.512, 7.081], [-0.02, 7.558, 7.087], [0.0, 2.52, 7.106], [2.506, 2.515, 7.117], [-2.534, 5.008, 7.131], [0.008, 5.054, 7.117], [0.005, 10.042, 7.145], [2.505, 5.057, 7.133], [2.511, 6.335, 8.008], [-2.512, 3.728, 8.009], [-2.509, 6.281, 8.012], [0.002, 6.336, 7.995], [-0.0, 3.791, 8.01], [-0.006, 1.255, 8.008], [0.002, 8.761, 8.038], [2.515, 3.792, 8.035], [-1.258, 3.774, 8.843], [-3.776, 6.286, 8.836], [-1.263, 1.29, 8.853], [-1.25, 6.271, 8.855], [1.24, 3.76, 8.866], [1.258, 6.7, 8.877], [-1.258, 8.801, 8.892], [1.279, 8.39, 8.907], [-1.254, 5.028, 9.66], [-1.224, 2.512, 9.672], [3.771, 5.035, 9.704], [-1.311, 7.528, 9.725], [-3.777, 6.26, 10.039], [1.254, 3.643, 10.079], [1.275, 6.169, 10.084], [1.236, 8.82, 10.159], [-2.963, 4.185, 11.983], [0.271, 3.312, 12.005], [4.167, 5.266, 12.028], [-1.813, 7.305, 12.037], [1.18, 6.307, 12.049], [1.18, 1.24, 13.256], [-0.863, 5.271, 13.243], [-1.828, 2.269, 13.256], [2.185, 4.298, 13.303], [0.15, 8.287, 13.315], [0.154, 3.264, 14.969], [-2.844, 4.275, 14.98], [4.204, 5.296, 14.985], [-1.863, 7.282, 14.984], [1.167, 6.291, 15.001], [1.178, 1.252, 16.492], [0.164, 8.306, 16.499], [-0.837, 5.278, 16.489], [-1.855, 2.256, 16.494], [2.18, 4.278, 16.506], [-1.839, 7.296, 18.048], [-2.861, 4.268, 18.058], [1.166, 6.304, 18.057], [0.154, 3.259, 18.039], [4.205, 5.28, 18.052], [1.186, 1.265, 19.62], [0.168, 8.308, 19.666], [-0.842, 5.277, 19.605], [-1.847, 2.246, 19.64], [2.176, 4.273, 19.601], [-1.821, 7.29, 21.168], [-2.862, 4.285, 21.18], [1.177, 6.286, 21.162], [0.143, 3.272, 21.145], [4.202, 5.268, 21.17]]}, "structure_relaxed_in_r2scan": {"lattice_angstrom": [[5.035, 5.035, 0.0], [-5.035, 5.035, 0.0], [1.392, -2.964, 35.705]], "species": ["Ta", "Ta", "Ta", "Ta", "Ta", "Ru", "Ru", "Ru", "Ru", "Ru", "Ta", "Ta", "Ta", "Ta", "Ta", "O", "O", "O", "O", "O", "O", "O", "O", "C", "C", "C", "C", "C", "C", "C", "C", "C", "C", "C", "C", "C", "C", "C", "C", "C", "C", "C", "C", "C", "C", "C", "C", "C", "C", "C", "C", "C", "C", "C", "C", "C", "C", "C", "C", "C", "C", "C", "C", "C", "C", "C", "C", "C", "C", "C", "C", "C", "C", "C", "C", "C", "C", "C", "C", "C", "C", "C", "C", "C", "C", "C", "C", "C", "C", "C", "C", "C", "C", "C", "C", "C", "C", "C", "C", "C", "C", "C", "C", "C", "C", "C", "C", "C", "C", "C", "C", "C", "C", "C", "C", "C", "C", "C", "C", "C", "C", "C", "C", "C", "C", "C", "C", "C", "C", "C", "C", "C", "C", "C", "C", "C", "C", "C", "C", "C", "C", "C", "C", "C", "C", "C", "C", "C", "C", "C", "C", "C", "C", "C", "C", "C", "C", "C", "C", "C", "C", "C", "C", "C", "C", "C", "C", "C", "C", "C", "C", "C", "C", "C", "C", "O", "O", "O", "O", "O", "O", "O", "O", "Ru", "Ru", "Ru", "Ru", "Ru", "Ta", "Ta", "Ta", "Ta", "Ta", "Ru", "Ru", "Ru", "Ru", "Ru", "Ta", "Ta", "Ta", "Ta", "Ta", "Ru", "Ru", "Ru", "Ru", "Ru", "Ta", "Ta", "Ta", "Ta", "Ta", "Ru", "Ru", "Ru", "Ru", "Ru"], "cartesian_positions_angstrom": [[2.862, 3.231, -13.087], [-0.216, 4.25, -12.986], [-3.272, 5.271, -12.94], [0.866, 7.212, -13.101], [4.024, 6.234, -12.75], [-2.292, 3.218, -11.507], [-0.218, 9.041, -11.502], [1.848, 5.302, -11.531], [0.98, 2.55, -11.434], [-1.218, 6.196, -11.518], [-3.523, 5.331, -9.91], [0.983, 7.13, -9.792], [2.936, 3.288, -9.803], [-0.428, 4.252, -9.837], [3.864, 6.259, -9.767], [-0.243, 2.66, -8.457], [2.754, 4.905, -8.465], [-2.226, 4.862, -8.451], [-0.309, 7.73, -8.423], [0.136, 0.176, -8.349], [2.365, 7.377, -8.321], [0.238, 5.185, -8.25], [2.287, 2.388, -8.216], [-0.501, 2.557, -7.1], [3.019, 4.999, -7.102], [-2.015, 5.008, -7.093], [-0.511, 7.579, -7.068], [4.658, 5.063, -7.055], [-2.146, 2.487, -7.046], [-0.38, 5.076, -7.016], [-2.139, 7.523, -6.994], [2.596, 6.274, -6.248], [-0.079, 1.278, -6.255], [-0.073, 8.821, -6.249], [-2.445, 3.769, -6.252], [-0.08, 3.787, -6.246], [2.598, 3.775, -6.235], [-2.438, 6.271, -6.226], [-0.079, 6.317, -6.226], [1.262, 6.292, -5.422], [1.257, 1.259, -5.429], [1.259, 8.815, -5.43], [1.258, 3.775, -5.427], [-1.262, 3.776, -5.266], [-1.259, 1.261, -5.268], [-1.258, 6.294, -5.251], [3.779, 3.788, -5.259], [-3.784, 5.038, -4.5], [1.266, 7.554, -4.5], [1.253, 5.032, -4.496], [1.264, 2.516, -4.499], [-1.257, 5.036, -4.405], [-1.261, 2.52, -4.412], [3.778, 5.041, -4.408], [-1.259, 7.557, -4.405], [0.0, 0.0, -3.561], [0.0, 2.518, -3.561], [-2.518, 2.518, -3.561], [-2.518, 5.036, -3.561], [2.518, 2.518, -3.561], [2.518, 5.036, -3.561], [0.0, 5.036, -3.561], [0.0, 7.553, -3.561], [0.0, 1.259, -2.67], [0.0, 3.777, -2.67], [-2.518, 3.777, -2.67], [-2.518, 6.294, -2.67], [2.518, 3.777, -2.67], [2.518, 6.294, -2.67], [0.0, 6.294, -2.67], [0.0, 8.812, -2.67], [-3.777, 3.777, -1.78], [1.259, 1.259, -1.78], [-1.259, 1.259, -1.78], [-1.259, 3.777, -1.78], [-1.259, 6.294, -1.78], [3.777, 3.777, -1.78], [1.259, 3.777, -1.78], [1.259, 6.294, -1.78], [-3.777, 5.036, -0.89], [1.259, 2.518, -0.89], [-1.259, 2.518, -0.89], [-1.259, 5.036, -0.89], [-1.259, 7.553, -0.89], [3.777, 5.036, -0.89], [1.259, 5.036, -0.89], [1.259, 7.553, -0.89], [-2.518, 2.518, 0.0], [-2.518, 5.036, 0.0], [0.0, 0.0, 0.0], [0.0, 2.518, 0.0], [0.0, 5.036, 0.0], [0.0, 7.553, 0.0], [2.518, 2.518, 0.0], [2.518, 5.036, 0.0], [-2.518, 3.777, 0.89], [-2.518, 6.294, 0.89], [0.0, 1.259, 0.89], [0.0, 3.777, 0.89], [0.0, 6.294, 0.89], [0.0, 8.812, 0.89], [2.518, 3.777, 0.89], [2.518, 6.294, 0.89], [-1.259, 1.259, 1.78], [-1.259, 3.777, 1.78], [-3.777, 3.777, 1.78], [1.259, 1.259, 1.78], [1.259, 3.777, 1.78], [1.259, 6.294, 1.78], [-1.259, 6.294, 1.78], [3.777, 3.777, 1.78], [-1.259, 2.518, 2.67], [-1.259, 5.036, 2.67], [-3.777, 5.036, 2.67], [1.259, 2.518, 2.67], [1.259, 5.036, 2.67], [1.259, 7.553, 2.67], [-1.259, 7.553, 2.67], [3.777, 5.036, 2.67], [0.0, 0.0, 3.561], [0.0, 2.518, 3.561], [-2.518, 2.518, 3.561], [-2.518, 5.036, 3.561], [2.518, 2.518, 3.561], [2.518, 5.036, 3.561], [0.0, 5.036, 3.561], [0.0, 7.553, 3.561], [-2.517, 3.779, 4.449], [0.003, 1.255, 4.452], [-0.003, 6.292, 4.451], [0.003, 3.78, 4.45], [-2.519, 6.29, 4.451], [2.516, 3.781, 4.451], [-0.002, 8.814, 4.45], [2.514, 6.291, 4.451], [-1.254, 3.782, 5.334], [1.257, 8.815, 5.341], [1.255, 6.295, 5.343], [-3.776, 6.289, 5.346], [-1.256, 1.253, 5.334], [-1.265, 6.294, 5.34], [1.259, 3.778, 5.346], [3.77, 3.78, 5.337], [-1.245, 2.518, 6.202], [1.258, 7.557, 6.221], [-1.27, 7.559, 6.216], [1.262, 2.516, 6.236], [-3.78, 5.03, 6.245], [1.262, 5.038, 6.242], [-1.259, 5.035, 6.24], [3.775, 5.032, 6.242], [-2.483, 2.52, 7.076], [-0.034, 7.557, 7.093], [-0.002, 2.516, 7.106], [2.522, 2.519, 7.12], [-2.528, 5.016, 7.136], [0.014, 5.048, 7.136], [0.004, 10.054, 7.147], [2.51, 5.051, 7.145], [2.521, 6.34, 8.006], [-2.518, 3.731, 8.012], [-2.515, 6.294, 8.015], [0.005, 6.336, 8.009], [0.0, 3.772, 8.021], [-0.004, 1.261, 8.016], [0.002, 8.769, 8.04], [2.51, 3.783, 8.049], [-1.262, 3.778, 8.847], [-3.778, 6.316, 8.861], [-1.262, 1.291, 8.86], [-1.253, 6.272, 8.86], [1.24, 3.705, 8.887], [1.266, 6.678, 8.879], [-1.259, 8.802, 8.895], [1.275, 8.409, 8.915], [-1.252, 5.03, 9.664], [-1.242, 2.517, 9.676], [3.78, 5.034, 9.714], [-1.281, 7.528, 9.746], [-3.785, 6.177, 10.07], [1.239, 3.671, 10.122], [1.277, 6.154, 10.079], [1.264, 8.802, 10.168], [-2.873, 4.213, 11.98], [0.378, 3.305, 11.986], [4.207, 5.271, 12.019], [-1.739, 7.333, 12.025], [1.228, 6.331, 12.032], [1.245, 1.245, 13.228], [-0.798, 5.296, 13.259], [-1.752, 2.297, 13.233], [2.246, 4.314, 13.354], [0.234, 8.304, 13.293], [0.216, 3.236, 14.915], [-2.769, 4.286, 14.932], [4.296, 5.322, 14.942], [-1.794, 7.288, 14.946], [1.231, 6.355, 14.961], [1.294, 1.255, 16.428], [0.174, 8.343, 16.436], [-0.661, 5.236, 16.553], [-1.795, 2.249, 16.462], [2.144, 4.345, 16.582], [-1.797, 7.304, 18.03], [-2.778, 4.348, 18.021], [1.253, 6.598, 18.032], [0.163, 3.02, 18.02], [4.319, 5.207, 18.03], [1.287, 1.258, 19.583], [0.183, 8.341, 19.638], [-0.66, 5.239, 19.464], [-1.795, 2.234, 19.589], [2.14, 4.341, 19.447], [-1.778, 7.296, 21.103], [-2.789, 4.312, 21.119], [1.228, 6.348, 21.134], [0.212, 3.229, 21.115], [4.275, 5.27, 21.136]]}}, {"contact_face": "(100)", "contact_strains_percent": [4.5, -5.9], "area_angstrom2": 50.7, "formula": "C144O16Ru25Ta25", "electron_barrier_eV": 3.16, "hole_barrier_eV": 2.14, "interface_energy_J_per_m2": -2.62, "rough_electron_barriers_at_the_semiconductors_upper_and_lower_faces_from_the_field_in_its_middle_eV": [2.97, 3.34], "k_mesh": [4, 4, 1], "largest_force_eV_per_angstrom": 0.271, "relaxation_settled": true, "thickest_mixed_layer_angstrom": 0.0, "contact_atoms": 50, "contact_atoms_over_3.6_angstrom_from_the_semiconductors": 40, "structure_from_the_learned_potential": {"lattice_angstrom": [[5.035, 5.035, 0.0], [-5.035, 5.035, 0.0], [-2.82, 0.47, 34.837]], "species": ["Ta", "Ta", "Ta", "Ta", "Ta", "Ru", "Ru", "Ru", "Ru", "Ru", "Ta", "Ta", "Ta", "Ta", "Ta", "O", "O", "O", "O", "O", "O", "O", "O", "C", "C", "C", "C", "C", "C", "C", "C", "C", "C", "C", "C", "C", "C", "C", "C", "C", "C", "C", "C", "C", "C", "C", "C", "C", "C", "C", "C", "C", "C", "C", "C", "C", "C", "C", "C", "C", "C", "C", "C", "C", "C", "C", "C", "C", "C", "C", "C", "C", "C", "C", "C", "C", "C", "C", "C", "C", "C", "C", "C", "C", "C", "C", "C", "C", "C", "C", "C", "C", "C", "C", "C", "C", "C", "C", "C", "C", "C", "C", "C", "C", "C", "C", "C", "C", "C", "C", "C", "C", "C", "C", "C", "C", "C", "C", "C", "C", "C", "C", "C", "C", "C", "C", "C", "C", "C", "C", "C", "C", "C", "C", "C", "C", "C", "C", "C", "C", "C", "C", "C", "C", "C", "C", "C", "C", "C", "C", "C", "C", "C", "C", "C", "C", "C", "C", "C", "C", "C", "C", "C", "C", "C", "C", "C", "O", "O", "O", "O", "O", "O", "O", "O", "Ru", "Ru", "Ru", "Ru", "Ru", "Ta", "Ta", "Ta", "Ta", "Ta", "Ru", "Ru", "Ru", "Ru", "Ru", "Ta", "Ta", "Ta", "Ta", "Ta", "Ru", "Ru", "Ru", "Ru", "Ru", "Ta", "Ta", "Ta", "Ta", "Ta", "Ru", "Ru", "Ru", "Ru", "Ru"], "cartesian_positions_angstrom": [[2.848, 3.256, -13.021], [-0.24, 4.236, -12.993], [-3.3, 5.29, -12.929], [0.832, 7.206, -13.049], [3.948, 6.24, -12.758], [-2.334, 3.251, -11.512], [-0.214, 9.005, -11.489], [1.783, 5.314, -11.496], [-1.234, 6.206, -11.508], [0.978, 2.533, -11.425], [-3.524, 5.342, -9.891], [0.946, 7.128, -9.777], [-0.452, 4.213, -9.82], [2.933, 3.329, -9.794], [3.829, 6.272, -9.704], [-0.216, 2.652, -8.442], [2.743, 4.903, -8.444], [-2.211, 4.857, -8.456], [-0.319, 7.737, -8.41], [2.406, 7.37, -8.34], [0.125, 0.172, -8.344], [0.246, 5.199, -8.258], [2.284, 2.381, -8.221], [3.01, 4.999, -7.081], [-0.486, 2.55, -7.084], [-2.01, 5.007, -7.092], [-0.516, 7.582, -7.055], [-2.134, 2.477, -7.041], [4.658, 5.069, -7.042], [-0.369, 5.074, -7.011], [-2.146, 7.526, -6.986], [-0.073, 1.279, -6.243], [2.598, 6.271, -6.239], [-2.436, 3.763, -6.26], [-0.076, 8.826, -6.246], [2.595, 3.775, -6.223], [-0.079, 3.783, -6.24], [-2.427, 6.272, -6.227], [-0.085, 6.316, -6.227], [1.257, 6.29, -5.418], [1.263, 8.811, -5.432], [1.254, 3.782, -5.416], [-3.768, 6.294, -5.425], [-1.255, 1.258, -5.271], [-1.26, 3.769, -5.268], [3.781, 3.788, -5.26], [-1.256, 6.288, -5.248], [-3.782, 5.036, -4.502], [1.264, 2.519, -4.495], [1.254, 5.036, -4.489], [1.268, 7.553, -4.499], [-1.259, 5.027, -4.406], [3.778, 5.041, -4.405], [-1.26, 2.512, -4.411], [-1.26, 7.557, -4.406], [0.0, 0.0, -3.561], [0.0, 2.518, -3.561], [-2.518, 2.518, -3.561], [-2.518, 5.036, -3.561], [2.518, 2.518, -3.561], [2.518, 5.036, -3.561], [0.0, 5.036, -3.561], [0.0, 7.553, -3.561], [0.0, 1.259, -2.67], [0.0, 3.777, -2.67], [-2.518, 3.777, -2.67], [-2.518, 6.294, -2.67], [2.518, 3.777, -2.67], [2.518, 6.294, -2.67], [0.0, 6.294, -2.67], [0.0, 8.812, -2.67], [-3.777, 3.777, -1.78], [1.259, 1.259, -1.78], [-1.259, 1.259, -1.78], [-1.259, 3.777, -1.78], [-1.259, 6.294, -1.78], [3.777, 3.777, -1.78], [1.259, 3.777, -1.78], [1.259, 6.294, -1.78], [-3.777, 5.036, -0.89], [1.259, 2.518, -0.89], [-1.259, 2.518, -0.89], [-1.259, 5.036, -0.89], [-1.259, 7.553, -0.89], [3.777, 5.036, -0.89], [1.259, 5.036, -0.89], [1.259, 7.553, -0.89], [-2.518, 2.518, 0.0], [-2.518, 5.036, 0.0], [0.0, 0.0, 0.0], [0.0, 2.518, 0.0], [0.0, 5.036, 0.0], [0.0, 7.553, 0.0], [2.518, 2.518, 0.0], [2.518, 5.036, 0.0], [-2.518, 3.777, 0.89], [-2.518, 6.294, 0.89], [0.0, 1.259, 0.89], [0.0, 3.777, 0.89], [0.0, 6.294, 0.89], [0.0, 8.812, 0.89], [2.518, 3.777, 0.89], [2.518, 6.294, 0.89], [-1.259, 1.259, 1.78], [-1.259, 3.777, 1.78], [-3.777, 3.777, 1.78], [1.259, 1.259, 1.78], [1.259, 3.777, 1.78], [1.259, 6.294, 1.78], [-1.259, 6.294, 1.78], [3.777, 3.777, 1.78], [-1.259, 2.518, 2.67], [-1.259, 5.036, 2.67], [-3.777, 5.036, 2.67], [1.259, 2.518, 2.67], [1.259, 5.036, 2.67], [1.259, 7.553, 2.67], [-1.259, 7.553, 2.67], [3.777, 5.036, 2.67], [0.0, 0.0, 3.561], [0.0, 2.518, 3.561], [-2.518, 2.518, 3.561], [-2.518, 5.036, 3.561], [2.518, 2.518, 3.561], [2.518, 5.036, 3.561], [0.0, 5.036, 3.561], [0.0, 7.553, 3.561], [2.511, 6.301, 4.443], [-0.003, 1.267, 4.453], [-0.009, 8.81, 4.449], [0.005, 6.288, 4.447], [2.519, 3.775, 4.446], [-2.532, 3.779, 4.451], [-2.525, 6.286, 4.449], [0.002, 3.777, 4.459], [-1.268, 1.271, 5.324], [-1.265, 8.803, 5.329], [-1.261, 6.283, 5.321], [-1.269, 3.782, 5.337], [1.259, 6.301, 5.35], [1.268, 3.776, 5.352], [-3.776, 6.293, 5.356], [1.246, 8.817, 5.351], [3.77, 5.059, 6.187], [-1.271, 7.516, 6.204], [-1.262, 2.531, 6.217], [-1.264, 5.033, 6.228], [1.28, 2.525, 6.25], [1.275, 5.028, 6.238], [1.232, 7.572, 6.243], [-3.797, 5.028, 6.253], [2.559, 5.043, 7.118], [4.986, 5.042, 7.115], [2.504, 7.547, 7.126], [-0.054, 7.55, 7.12], [0.006, 2.515, 7.123], [0.006, 5.038, 7.124], [-2.479, 7.552, 7.153], [-2.529, 5.034, 7.15], [2.515, 6.292, 7.959], [0.015, 3.777, 7.96], [0.018, 6.295, 7.972], [-2.512, 3.757, 7.976], [-0.047, 1.263, 7.971], [-0.413, 8.82, 7.99], [-2.519, 6.29, 8.006], [2.929, 3.797, 8.022], [1.264, 6.288, 8.775], [-1.265, 1.289, 8.799], [1.252, 1.262, 8.819], [-1.236, 6.251, 8.833], [0.04, 3.773, 9.168], [-2.405, 3.754, 9.189], [0.109, 8.834, 9.203], [2.504, 3.753, 9.278], [2.116, 4.594, 11.099], [1.032, 1.657, 11.146], [-1.008, 5.749, 11.152], [-2.048, 2.793, 11.121], [-0.01, 8.74, 11.168], [1.027, 6.698, 12.353], [0.024, 3.708, 12.373], [4.028, 5.734, 12.374], [-3.036, 4.713, 12.419], [-1.989, 7.714, 12.439], [-0.98, 5.702, 14.101], [2.019, 4.725, 14.095], [-2.006, 2.682, 14.086], [1.001, 1.695, 14.102], [0.01, 8.733, 14.12], [0.011, 3.696, 15.606], [1.019, 6.731, 15.597], [-2.009, 7.731, 15.63], [-3.002, 4.713, 15.622], [4.041, 5.7, 15.61], [1.0, 1.681, 17.162], [2.017, 4.73, 17.166], [-0.974, 5.719, 17.164], [-2.01, 2.68, 17.169], [0.024, 8.729, 17.177], [0.01, 3.696, 18.717], [1.022, 6.73, 18.79], [-2.009, 7.727, 18.714], [-2.992, 4.722, 18.735], [4.043, 5.696, 18.757], [0.993, 1.689, 20.261], [2.032, 4.706, 20.276], [-0.964, 5.708, 20.282], [-2.008, 2.705, 20.295], [0.02, 8.721, 20.292]]}, "structure_relaxed_in_r2scan": {"lattice_angstrom": [[5.035, 5.035, 0.0], [-5.035, 5.035, 0.0], [-2.83, 0.542, 34.81]], "species": ["Ta", "Ta", "Ta", "Ta", "Ta", "Ru", "Ru", "Ru", "Ru", "Ru", "Ta", "Ta", "Ta", "Ta", "Ta", "O", "O", "O", "O", "O", "O", "O", "O", "C", "C", "C", "C", "C", "C", "C", "C", "C", "C", "C", "C", "C", "C", "C", "C", "C", "C", "C", "C", "C", "C", "C", "C", "C", "C", "C", "C", "C", "C", "C", "C", "C", "C", "C", "C", "C", "C", "C", "C", "C", "C", "C", "C", "C", "C", "C", "C", "C", "C", "C", "C", "C", "C", "C", "C", "C", "C", "C", "C", "C", "C", "C", "C", "C", "C", "C", "C", "C", "C", "C", "C", "C", "C", "C", "C", "C", "C", "C", "C", "C", "C", "C", "C", "C", "C", "C", "C", "C", "C", "C", "C", "C", "C", "C", "C", "C", "C", "C", "C", "C", "C", "C", "C", "C", "C", "C", "C", "C", "C", "C", "C", "C", "C", "C", "C", "C", "C", "C", "C", "C", "C", "C", "C", "C", "C", "C", "C", "C", "C", "C", "C", "C", "C", "C", "C", "C", "C", "C", "C", "C", "C", "C", "C", "O", "O", "O", "O", "O", "O", "O", "O", "Ru", "Ru", "Ru", "Ru", "Ru", "Ta", "Ta", "Ta", "Ta", "Ta", "Ru", "Ru", "Ru", "Ru", "Ru", "Ta", "Ta", "Ta", "Ta", "Ta", "Ru", "Ru", "Ru", "Ru", "Ru", "Ta", "Ta", "Ta", "Ta", "Ta", "Ru", "Ru", "Ru", "Ru", "Ru"], "cartesian_positions_angstrom": [[2.842, 3.238, -13.06], [-0.224, 4.267, -13.043], [-3.288, 5.275, -12.91], [0.861, 7.222, -13.108], [3.994, 6.238, -12.775], [-2.273, 3.223, -11.506], [-0.22, 9.055, -11.498], [1.836, 5.307, -11.523], [-1.22, 6.211, -11.515], [0.943, 2.565, -11.437], [-3.517, 5.348, -9.901], [0.992, 7.151, -9.794], [-0.429, 4.265, -9.836], [2.93, 3.285, -9.805], [3.865, 6.254, -9.767], [-0.245, 2.661, -8.459], [2.756, 4.902, -8.464], [-2.222, 4.861, -8.447], [-0.308, 7.729, -8.424], [2.366, 7.375, -8.319], [0.134, 0.179, -8.344], [0.241, 5.182, -8.246], [2.279, 2.386, -8.217], [3.017, 4.994, -7.101], [-0.504, 2.559, -7.101], [-2.008, 5.012, -7.089], [-0.514, 7.576, -7.069], [-2.147, 2.483, -7.042], [4.657, 5.064, -7.051], [-0.373, 5.071, -7.011], [-2.143, 7.524, -6.996], [-0.08, 1.28, -6.253], [2.594, 6.27, -6.247], [-2.441, 3.769, -6.253], [-0.076, 8.819, -6.251], [2.595, 3.773, -6.234], [-0.076, 3.783, -6.243], [-2.438, 6.274, -6.226], [-0.08, 6.316, -6.227], [1.259, 6.29, -5.423], [1.259, 8.814, -5.434], [1.259, 3.778, -5.421], [-3.779, 6.296, -5.427], [-1.26, 1.257, -5.269], [-1.259, 3.772, -5.265], [3.778, 3.784, -5.261], [-1.258, 6.291, -5.25], [-3.784, 5.036, -4.501], [1.263, 2.517, -4.496], [1.253, 5.036, -4.495], [1.266, 7.554, -4.502], [-1.258, 5.032, -4.406], [3.779, 5.037, -4.408], [-1.261, 2.515, -4.412], [-1.26, 7.555, -4.406], [0.0, 0.0, -3.561], [0.0, 2.518, -3.561], [-2.518, 2.518, -3.561], [-2.518, 5.036, -3.561], [2.518, 2.518, -3.561], [2.518, 5.036, -3.561], [0.0, 5.036, -3.561], [0.0, 7.553, -3.561], [0.0, 1.259, -2.67], [0.0, 3.777, -2.67], [-2.518, 3.777, -2.67], [-2.518, 6.294, -2.67], [2.518, 3.777, -2.67], [2.518, 6.294, -2.67], [0.0, 6.294, -2.67], [0.0, 8.812, -2.67], [-3.777, 3.777, -1.78], [1.259, 1.259, -1.78], [-1.259, 1.259, -1.78], [-1.259, 3.777, -1.78], [-1.259, 6.294, -1.78], [3.777, 3.777, -1.78], [1.259, 3.777, -1.78], [1.259, 6.294, -1.78], [-3.777, 5.036, -0.89], [1.259, 2.518, -0.89], [-1.259, 2.518, -0.89], [-1.259, 5.036, -0.89], [-1.259, 7.553, -0.89], [3.777, 5.036, -0.89], [1.259, 5.036, -0.89], [1.259, 7.553, -0.89], [-2.518, 2.518, 0.0], [-2.518, 5.036, 0.0], [0.0, 0.0, 0.0], [0.0, 2.518, 0.0], [0.0, 5.036, 0.0], [0.0, 7.553, 0.0], [2.518, 2.518, 0.0], [2.518, 5.036, 0.0], [-2.518, 3.777, 0.89], [-2.518, 6.294, 0.89], [0.0, 1.259, 0.89], [0.0, 3.777, 0.89], [0.0, 6.294, 0.89], [0.0, 8.812, 0.89], [2.518, 3.777, 0.89], [2.518, 6.294, 0.89], [-1.259, 1.259, 1.78], [-1.259, 3.777, 1.78], [-3.777, 3.777, 1.78], [1.259, 1.259, 1.78], [1.259, 3.777, 1.78], [1.259, 6.294, 1.78], [-1.259, 6.294, 1.78], [3.777, 3.777, 1.78], [-1.259, 2.518, 2.67], [-1.259, 5.036, 2.67], [-3.777, 5.036, 2.67], [1.259, 2.518, 2.67], [1.259, 5.036, 2.67], [1.259, 7.553, 2.67], [-1.259, 7.553, 2.67], [3.777, 5.036, 2.67], [0.0, 0.0, 3.561], [0.0, 2.518, 3.561], [-2.518, 2.518, 3.561], [-2.518, 5.036, 3.561], [2.518, 2.518, 3.561], [2.518, 5.036, 3.561], [0.0, 5.036, 3.561], [0.0, 7.553, 3.561], [2.513, 6.3, 4.447], [-0.003, 1.263, 4.449], [0.001, 8.812, 4.452], [0.002, 6.29, 4.452], [2.521, 3.776, 4.452], [-2.525, 3.777, 4.457], [-2.522, 6.289, 4.45], [-0.002, 3.776, 4.456], [-1.264, 1.27, 5.322], [-1.258, 8.81, 5.334], [-1.264, 6.283, 5.326], [-1.264, 3.782, 5.344], [1.26, 6.294, 5.355], [1.264, 3.773, 5.348], [-3.777, 6.298, 5.352], [1.253, 8.812, 5.359], [3.773, 5.066, 6.191], [-1.262, 7.519, 6.202], [-1.254, 2.519, 6.215], [-1.257, 5.041, 6.23], [1.274, 2.526, 6.256], [1.278, 5.02, 6.246], [1.242, 7.564, 6.252], [-3.794, 5.031, 6.252], [2.561, 5.036, 7.126], [4.992, 5.034, 7.116], [2.525, 7.554, 7.128], [-0.046, 7.557, 7.125], [-0.0, 2.512, 7.129], [0.002, 5.034, 7.128], [-2.475, 7.554, 7.148], [-2.521, 5.029, 7.15], [2.528, 6.294, 7.961], [-0.023, 3.773, 7.975], [0.028, 6.295, 7.971], [-2.442, 3.761, 7.989], [-0.042, 1.253, 7.971], [-0.385, 8.82, 7.99], [-2.514, 6.292, 8.004], [2.918, 3.79, 8.029], [1.273, 6.297, 8.77], [-1.255, 1.269, 8.804], [1.255, 1.263, 8.819], [-1.233, 6.267, 8.846], [0.122, 3.765, 9.183], [-2.412, 3.765, 9.228], [0.144, 8.833, 9.188], [2.52, 3.767, 9.282], [2.1, 4.637, 11.1], [1.062, 1.741, 11.123], [-1.037, 5.847, 11.133], [-1.999, 2.925, 11.073], [-0.06, 8.785, 11.135], [1.044, 6.762, 12.299], [0.019, 3.798, 12.385], [4.019, 5.828, 12.313], [-3.067, 4.773, 12.422], [-1.98, 7.786, 12.522], [-0.938, 5.754, 14.053], [2.021, 4.839, 14.036], [-1.986, 2.763, 14.023], [0.95, 1.74, 14.037], [0.013, 8.812, 14.072], [0.114, 3.729, 15.63], [1.01, 6.864, 15.526], [-2.12, 7.732, 15.739], [-2.929, 4.873, 15.64], [4.001, 5.736, 15.51], [0.736, 1.611, 17.125], [2.12, 4.988, 17.141], [-0.749, 5.764, 17.141], [-2.033, 2.805, 17.124], [0.006, 8.778, 17.141], [0.117, 3.728, 18.595], [1.028, 6.865, 18.734], [-2.102, 7.724, 18.521], [-2.929, 4.882, 18.59], [4.014, 5.728, 18.748], [0.982, 1.737, 20.233], [2.033, 4.803, 20.242], [-0.918, 5.773, 20.224], [-1.996, 2.797, 20.233], [0.03, 8.791, 20.237]]}}, {"contact_face": "(101)", "contact_strains_percent": [4.8, -1.9], "area_angstrom2": 57.1, "formula": "C189O18Ru24Ta24", "electron_barrier_eV": 2.95, "hole_barrier_eV": 2.34, "interface_energy_J_per_m2": -2.36, "k_mesh": [4, 4, 1], "largest_force_eV_per_angstrom": 0.326, "relaxation_settled": true, "thickest_mixed_layer_angstrom": 0.0, "contact_atoms": 48, "contact_atoms_over_3.6_angstrom_from_the_semiconductors": 35, "structure_from_the_learned_potential": {"lattice_angstrom": [[-7.553, 0.0, 0.0], [-2.518, -7.553, 0.0], [-0.816, -2.659, 34.928]], "species": ["Ta", "Ta", "Ta", "Ta", "Ru", "Ru", "Ru", "Ru", "Ru", "Ru", "Ru", "Ru", "Ta", "Ta", "Ta", "Ta", "O", "O", "O", "O", "O", "O", "O", "O", "O", "C", "C", "C", "C", "C", "C", "C", "C", "C", "C", "C", "C", "C", "C", "C", "C", "C", "C", "C", "C", "C", "C", "C", "C", "C", "C", "C", "C", "C", "C", "C", "C", "C", "C", "C", "C", "C", "C", "C", "C", "C", "C", "C", "C", "C", "C", "C", "C", "C", "C", "C", "C", "C", "C", "C", "C", "C", "C", "C", "C", "C", "C", "C", "C", "C", "C", "C", "C", "C", "C", "C", "C", "C", "C", "C", "C", "C", "C", "C", "C", "C", "C", "C", "C", "C", "C", "C", "C", "C", "C", "C", "C", "C", "C", "C", "C", "C", "C", "C", "C", "C", "C", "C", "C", "C", "C", "C", "C", "C", "C", "C", "C", "C", "C", "C", "C", "C", "C", "C", "C", "C", "C", "C", "C", "C", "C", "C", "C", "C", "C", "C", "C", "C", "C", "C", "C", "C", "C", "C", "C", "C", "C", "C", "C", "C", "C", "C", "C", "C", "C", "C", "C", "C", "C", "C", "C", "C", "C", "C", "C", "C", "C", "C", "C", "C", "C", "C", "C", "C", "C", "C", "C", "C", "C", "C", "C", "C", "C", "C", "C", "C", "C", "C", "C", "C", "C", "C", "C", "C", "O", "O", "O", "O", "O", "O", "O", "O", "O", "Ta", "Ta", "Ta", "Ta", "Ru", "Ru", "Ru", "Ru", "Ru", "Ru", "Ta", "Ru", "Ta", "Ru", "Ta", "Ta", "Ru", "Ru", "Ru", "Ru", "Ta", "Ta", "Ta", "Ta", "Ru", "Ru", "Ru", "Ru", "Ta", "Ta", "Ta", "Ta"], "cartesian_positions_angstrom": [[-7.023, -5.458, -13.222], [-1.949, -1.622, -13.181], [-9.491, -7.315, -13.193], [-4.482, -3.54, -13.161], [-4.45, -6.356, -13.241], [-1.95, -4.437, -13.232], [-6.986, -2.584, -13.192], [-4.461, -0.713, -13.162], [-5.785, -4.625, -11.324], [-0.607, -0.748, -11.291], [-3.118, -2.697, -11.279], [-8.305, -6.369, -11.262], [-3.239, -5.459, -10.824], [-5.544, -1.618, -10.706], [-8.152, -3.351, -10.676], [-5.878, -7.177, -10.295], [-3.924, -7.167, -9.395], [-6.283, -5.426, -9.338], [-6.355, -3.052, -9.24], [-3.874, -2.078, -9.236], [-1.228, -1.976, -9.165], [-3.686, -4.762, -9.069], [-6.292, -0.984, -8.747], [-8.84, -6.292, -8.74], [-8.785, -4.062, -8.729], [-6.334, -2.382, -8.084], [-1.273, -2.632, -8.05], [-3.81, -2.448, -8.026], [-3.783, -7.025, -7.981], [-6.282, -5.572, -7.949], [-6.287, -7.153, -7.941], [-8.803, -7.44, -7.91], [-8.803, -5.148, -7.894], [-3.76, -5.408, -7.866], [-2.54, -2.542, -7.206], [-5.059, -2.506, -7.206], [-7.57, -2.515, -7.174], [-5.034, -7.451, -7.136], [-2.53, -7.476, -7.115], [-5.037, -5.121, -7.1], [-7.53, -5.119, -7.091], [-7.53, -7.494, -7.081], [-2.516, -5.104, -7.032], [-2.509, -1.227, -6.3], [-5.062, -3.791, -6.291], [-7.587, -1.243, -6.272], [-7.528, -3.788, -6.272], [-5.025, -1.242, -6.253], [-2.531, -3.791, -6.252], [-7.562, -6.3, -6.141], [-2.495, -6.303, -6.131], [-5.03, -6.293, -6.133], [-3.768, -1.26, -5.369], [-1.255, -3.776, -5.362], [-1.269, -1.255, -5.37], [-6.301, -1.257, -5.369], [-3.787, -3.777, -5.371], [-6.3, -3.778, -5.363], [-6.293, -6.298, -5.288], [-3.774, -6.294, -5.284], [-8.804, -6.304, -5.276], [-1.258, -2.517, -4.467], [-3.779, -2.521, -4.469], [-6.294, -2.517, -4.468], [-3.775, -0.006, -4.442], [-6.293, -5.031, -4.44], [-3.777, -5.027, -4.441], [-8.812, -5.032, -4.439], [-1.26, -0.003, -4.441], [-6.295, -0.012, -4.436], [-2.518, -5.036, -3.561], [-2.518, -2.518, -3.561], [-7.553, -5.036, -3.561], [-7.553, -2.518, -3.561], [-7.553, 0.0, -3.561], [-5.036, -5.036, -3.561], [-5.036, -2.518, -3.561], [-5.036, 0.0, -3.561], [-2.518, 0.0, -3.561], [-2.518, -3.777, -2.67], [-2.518, -1.259, -2.67], [-7.553, -3.777, -2.67], [-7.553, -1.259, -2.67], [-2.518, -6.294, -2.67], [-5.036, -3.777, -2.67], [-5.036, -1.259, -2.67], [-7.553, -6.294, -2.67], [-5.036, -6.294, -2.67], [-8.812, -6.294, -1.78], [-1.259, -3.777, -1.78], [-6.294, -6.294, -1.78], [-6.294, -3.777, -1.78], [-6.294, -1.259, -1.78], [-3.777, -6.294, -1.78], [-3.777, -3.777, -1.78], [-3.777, -1.259, -1.78], [-1.259, -1.259, -1.78], [-8.812, -5.036, -0.89], [-1.259, -2.518, -0.89], [-6.294, -5.036, -0.89], [-6.294, -2.518, -0.89], [-6.294, 0.0, -0.89], [-3.777, -5.036, -0.89], [-3.777, -2.518, -0.89], [-3.777, 0.0, -0.89], [-1.259, 0.0, -0.89], [-7.553, -7.553, 0.0], [-7.553, -5.036, 0.0], [-5.036, -7.553, 0.0], [-5.036, -5.036, 0.0], [-5.036, -2.518, 0.0], [-2.518, -7.553, 0.0], [-2.518, -5.036, 0.0], [-2.518, -2.518, 0.0], [-7.553, -2.518, 0.0], [-7.553, -6.294, 0.89], [-7.553, -3.777, 0.89], [-5.036, -6.294, 0.89], [-5.036, -3.777, 0.89], [-5.036, -1.259, 0.89], [-2.518, -6.294, 0.89], [-2.518, -3.777, 0.89], [-2.518, -1.259, 0.89], [-7.553, -1.259, 0.89], [-3.777, -1.259, 1.78], [-6.294, -6.294, 1.78], [-1.259, -1.259, 1.78], [-3.777, -6.294, 1.78], [-3.777, -3.777, 1.78], [-6.294, -1.259, 1.78], [-8.812, -6.294, 1.78], [-8.812, -3.777, 1.78], [-6.294, -3.777, 1.78], [-6.294, -7.553, 2.67], [-6.294, -5.036, 2.67], [-3.777, -7.553, 2.67], [-3.777, -5.036, 2.67], [-3.777, -2.518, 2.67], [-8.812, -7.553, 2.67], [-8.812, -5.036, 2.67], [-1.259, -2.518, 2.67], [-6.294, -2.518, 2.67], [-2.518, -2.518, 3.561], [-2.518, 0.0, 3.561], [-7.553, -2.518, 3.561], [-2.518, -7.553, 3.561], [-2.518, -5.036, 3.561], [-5.036, -2.518, 3.561], [-7.553, -7.553, 3.561], [-7.553, -5.036, 3.561], [-5.036, -5.036, 3.561], [-7.556, -1.259, 4.45], [-5.038, -6.296, 4.448], [-5.04, -1.258, 4.447], [-5.043, -3.775, 4.446], [-2.514, -1.261, 4.448], [-7.555, -6.294, 4.45], [-7.553, -3.777, 4.451], [-2.519, -6.293, 4.454], [-2.516, -3.776, 4.449], [-3.778, -1.258, 5.322], [-6.301, -6.296, 5.329], [-3.779, -3.775, 5.324], [-6.303, -1.256, 5.341], [-6.304, -3.77, 5.337], [-1.252, -1.268, 5.344], [-3.774, -6.301, 5.338], [-8.813, -6.291, 5.348], [-8.807, -3.78, 5.347], [-6.301, -7.559, 6.208], [-3.778, -2.517, 6.213], [-6.304, -5.03, 6.212], [-3.776, -5.034, 6.208], [-1.253, -0.016, 6.229], [-6.3, -2.503, 6.234], [-8.817, -7.547, 6.242], [-1.252, -2.531, 6.24], [-8.817, -5.035, 6.254], [-5.045, -5.037, 7.06], [-2.522, -0.022, 7.076], [-5.036, -2.503, 7.093], [-2.527, -2.535, 7.103], [-7.552, -7.536, 7.111], [-2.538, -5.039, 7.138], [-7.54, -5.026, 7.144], [-7.544, -2.51, 7.162], [-7.554, -0.004, 7.156], [-5.049, -6.312, 7.913], [-5.042, -3.769, 7.933], [-2.532, -1.304, 7.971], [-5.007, -1.217, 7.985], [-2.554, -3.786, 8.018], [-7.528, -6.282, 8.025], [-2.565, -6.293, 8.043], [-7.513, -3.761, 8.065], [-7.541, -1.255, 8.082], [-3.86, -3.789, 8.863], [-3.761, -1.276, 8.876], [-6.226, -6.306, 8.872], [-3.886, -6.312, 8.891], [-1.281, -3.769, 8.918], [-1.336, -1.261, 8.927], [-8.816, -6.272, 8.927], [-6.195, -3.76, 8.959], [-6.193, -1.249, 8.98], [-4.244, -5.054, 9.69], [-4.058, -2.546, 9.717], [-5.877, -5.05, 9.697], [-3.389, -0.032, 9.709], [-1.244, -2.511, 9.708], [-8.862, -5.01, 9.722], [-8.776, -7.514, 9.723], [-1.731, -0.011, 9.758], [-5.72, -2.49, 9.859], [-8.255, -2.508, 10.821], [-3.253, -2.645, 10.857], [-9.073, -4.984, 10.944], [-8.754, -7.411, 10.955], [-6.297, -5.088, 11.005], [-3.916, -5.119, 11.021], [-3.809, -0.036, 11.039], [-3.952, -7.53, 11.098], [-5.94, -2.366, 11.261], [-5.199, -6.268, 12.244], [-2.752, -4.195, 12.415], [-5.221, -0.617, 12.559], [-7.646, -2.502, 12.685], [-2.692, -7.376, 13.083], [-7.761, -5.269, 13.098], [-2.676, -1.666, 13.119], [-5.183, -3.384, 13.164], [-6.51, -7.177, 14.959], [-3.967, -5.293, 14.942], [-9.035, -6.23, 14.94], [-1.458, -3.405, 15.048], [-1.506, -0.545, 15.009], [-6.515, -1.49, 15.079], [-6.483, -4.377, 15.017], [-3.979, -2.444, 15.068], [-2.768, -1.461, 17.302], [-5.295, -3.333, 17.309], [-7.807, -5.235, 17.272], [-2.776, -7.122, 17.268], [-2.794, -4.327, 17.235], [-5.283, -6.18, 17.238], [-5.262, -0.494, 17.244], [-7.808, -2.418, 17.251], [-1.522, -3.347, 19.453], [-4.037, -5.234, 19.474], [-6.565, -7.11, 19.469], [-6.571, -1.432, 19.448], [-9.067, -6.159, 19.48], [-1.533, -0.504, 19.497], [-4.05, -2.413, 19.499], [-6.537, -4.285, 19.509]]}, "structure_relaxed_in_r2scan": {"lattice_angstrom": [[-7.553, 0.0, 0.0], [-2.518, -7.553, 0.0], [-0.856, -2.598, 34.896]], "species": ["Ta", "Ta", "Ta", "Ta", "Ru", "Ru", "Ru", "Ru", "Ru", "Ru", "Ru", "Ru", "Ta", "Ta", "Ta", "Ta", "O", "O", "O", "O", "O", "O", "O", "O", "O", "C", "C", "C", "C", "C", "C", "C", "C", "C", "C", "C", "C", "C", "C", "C", "C", "C", "C", "C", "C", "C", "C", "C", "C", "C", "C", "C", "C", "C", "C", "C", "C", "C", "C", "C", "C", "C", "C", "C", "C", "C", "C", "C", "C", "C", "C", "C", "C", "C", "C", "C", "C", "C", "C", "C", "C", "C", "C", "C", "C", "C", "C", "C", "C", "C", "C", "C", "C", "C", "C", "C", "C", "C", "C", "C", "C", "C", "C", "C", "C", "C", "C", "C", "C", "C", "C", "C", "C", "C", "C", "C", "C", "C", "C", "C", "C", "C", "C", "C", "C", "C", "C", "C", "C", "C", "C", "C", "C", "C", "C", "C", "C", "C", "C", "C", "C", "C", "C", "C", "C", "C", "C", "C", "C", "C", "C", "C", "C", "C", "C", "C", "C", "C", "C", "C", "C", "C", "C", "C", "C", "C", "C", "C", "C", "C", "C", "C", "C", "C", "C", "C", "C", "C", "C", "C", "C", "C", "C", "C", "C", "C", "C", "C", "C", "C", "C", "C", "C", "C", "C", "C", "C", "C", "C", "C", "C", "C", "C", "C", "C", "C", "C", "C", "C", "C", "C", "C", "C", "C", "O", "O", "O", "O", "O", "O", "O", "O", "O", "Ta", "Ta", "Ta", "Ta", "Ru", "Ru", "Ru", "Ru", "Ru", "Ru", "Ta", "Ru", "Ta", "Ru", "Ta", "Ta", "Ru", "Ru", "Ru", "Ru", "Ta", "Ta", "Ta", "Ta", "Ru", "Ru", "Ru", "Ru", "Ta", "Ta", "Ta", "Ta"], "cartesian_positions_angstrom": [[-6.96, -5.437, -13.242], [-1.902, -1.653, -13.16], [-9.44, -7.32, -13.2], [-4.42, -3.548, -13.186], [-4.391, -6.374, -13.227], [-1.88, -4.443, -13.259], [-6.934, -2.595, -13.219], [-4.408, -0.734, -13.156], [-5.729, -4.608, -11.345], [-0.517, -0.802, -11.275], [-3.056, -2.805, -11.257], [-8.222, -6.333, -11.278], [-3.19, -5.506, -10.817], [-5.517, -1.643, -10.697], [-8.134, -3.418, -10.684], [-5.874, -7.206, -10.277], [-3.9, -7.169, -9.394], [-6.297, -5.426, -9.35], [-6.348, -3.053, -9.239], [-3.903, -2.071, -9.291], [-1.243, -1.994, -9.194], [-3.672, -4.776, -9.076], [-6.312, -0.996, -8.737], [-8.833, -6.296, -8.728], [-8.779, -4.049, -8.708], [-6.331, -2.36, -8.088], [-1.274, -2.654, -8.07], [-3.821, -2.452, -8.051], [-3.782, -7.021, -7.981], [-6.283, -5.588, -7.963], [-6.275, -7.168, -7.946], [-8.806, -7.45, -7.904], [-8.802, -5.148, -7.89], [-3.749, -5.401, -7.876], [-2.548, -2.53, -7.227], [-5.054, -2.5, -7.21], [-7.567, -2.52, -7.187], [-5.022, -7.462, -7.133], [-2.536, -7.477, -7.114], [-5.036, -5.125, -7.116], [-7.526, -5.122, -7.095], [-7.526, -7.491, -7.088], [-2.514, -5.093, -7.038], [-2.5, -1.236, -6.301], [-5.06, -3.799, -6.303], [-7.587, -1.244, -6.282], [-7.523, -3.79, -6.275], [-5.039, -1.241, -6.265], [-2.539, -3.78, -6.255], [-7.558, -6.3, -6.142], [-2.499, -6.297, -6.133], [-5.029, -6.297, -6.138], [-3.776, -1.256, -5.384], [-1.255, -3.768, -5.37], [-1.261, -1.256, -5.37], [-6.306, -1.257, -5.369], [-3.794, -3.77, -5.373], [-6.29, -3.774, -5.367], [-6.29, -6.302, -5.29], [-3.773, -6.292, -5.284], [-8.807, -6.3, -5.278], [-1.259, -2.515, -4.468], [-3.776, -2.512, -4.473], [-6.296, -2.516, -4.466], [-3.774, -0.01, -4.444], [-6.293, -5.031, -4.446], [-3.778, -5.024, -4.443], [-8.812, -5.023, -4.444], [-1.26, -0.004, -4.442], [-6.295, -0.012, -4.439], [-2.518, -5.036, -3.561], [-2.518, -2.518, -3.561], [-7.553, -5.036, -3.561], [-7.553, -2.518, -3.561], [-7.553, 0.0, -3.561], [-5.036, -5.036, -3.561], [-5.036, -2.518, -3.561], [-5.036, 0.0, -3.561], [-2.518, 0.0, -3.561], [-2.518, -3.777, -2.67], [-2.518, -1.259, -2.67], [-7.553, -3.777, -2.67], [-7.553, -1.259, -2.67], [-2.518, -6.294, -2.67], [-5.036, -3.777, -2.67], [-5.036, -1.259, -2.67], [-7.553, -6.294, -2.67], [-5.036, -6.294, -2.67], [-8.812, -6.294, -1.78], [-1.259, -3.777, -1.78], [-6.294, -6.294, -1.78], [-6.294, -3.777, -1.78], [-6.294, -1.259, -1.78], [-3.777, -6.294, -1.78], [-3.777, -3.777, -1.78], [-3.777, -1.259, -1.78], [-1.259, -1.259, -1.78], [-8.812, -5.036, -0.89], [-1.259, -2.518, -0.89], [-6.294, -5.036, -0.89], [-6.294, -2.518, -0.89], [-6.294, 0.0, -0.89], [-3.777, -5.036, -0.89], [-3.777, -2.518, -0.89], [-3.777, 0.0, -0.89], [-1.259, 0.0, -0.89], [-7.553, -7.553, 0.0], [-7.553, -5.036, 0.0], [-5.036, -7.553, 0.0], [-5.036, -5.036, 0.0], [-5.036, -2.518, 0.0], [-2.518, -7.553, 0.0], [-2.518, -5.036, 0.0], [-2.518, -2.518, 0.0], [-7.553, -2.518, 0.0], [-7.553, -6.294, 0.89], [-7.553, -3.777, 0.89], [-5.036, -6.294, 0.89], [-5.036, -3.777, 0.89], [-5.036, -1.259, 0.89], [-2.518, -6.294, 0.89], [-2.518, -3.777, 0.89], [-2.518, -1.259, 0.89], [-7.553, -1.259, 0.89], [-3.777, -1.259, 1.78], [-6.294, -6.294, 1.78], [-1.259, -1.259, 1.78], [-3.777, -6.294, 1.78], [-3.777, -3.777, 1.78], [-6.294, -1.259, 1.78], [-8.812, -6.294, 1.78], [-8.812, -3.777, 1.78], [-6.294, -3.777, 1.78], [-6.294, -7.553, 2.67], [-6.294, -5.036, 2.67], [-3.777, -7.553, 2.67], [-3.777, -5.036, 2.67], [-3.777, -2.518, 2.67], [-8.812, -7.553, 2.67], [-8.812, -5.036, 2.67], [-1.259, -2.518, 2.67], [-6.294, -2.518, 2.67], [-2.518, -2.518, 3.561], [-2.518, 0.0, 3.561], [-7.553, -2.518, 3.561], [-2.518, -7.553, 3.561], [-2.518, -5.036, 3.561], [-5.036, -2.518, 3.561], [-7.553, -7.553, 3.561], [-7.553, -5.036, 3.561], [-5.036, -5.036, 3.561], [-7.554, -1.259, 4.454], [-5.035, -6.295, 4.45], [-5.041, -1.259, 4.45], [-5.04, -3.776, 4.448], [-2.517, -1.26, 4.45], [-7.556, -6.294, 4.453], [-7.554, -3.776, 4.455], [-2.518, -6.294, 4.456], [-2.514, -3.777, 4.452], [-3.78, -1.26, 5.33], [-6.299, -6.295, 5.336], [-3.776, -3.778, 5.33], [-6.3, -1.249, 5.348], [-6.3, -3.767, 5.343], [-1.254, -1.27, 5.345], [-3.772, -6.306, 5.344], [-8.814, -6.29, 5.355], [-8.808, -3.782, 5.354], [-6.294, -7.556, 6.217], [-3.775, -2.519, 6.215], [-6.302, -5.03, 6.218], [-3.773, -5.039, 6.216], [-1.248, -0.02, 6.233], [-6.299, -2.501, 6.235], [-8.817, -7.542, 6.246], [-1.25, -2.53, 6.244], [-8.81, -5.035, 6.256], [-5.043, -5.038, 7.071], [-2.516, -0.023, 7.083], [-5.034, -2.499, 7.097], [-2.521, -2.542, 7.112], [-7.549, -7.531, 7.119], [-2.531, -5.046, 7.141], [-7.538, -5.021, 7.153], [-7.544, -2.512, 7.161], [-7.551, -0.0, 7.16], [-5.046, -6.313, 7.927], [-5.038, -3.767, 7.943], [-2.523, -1.305, 7.975], [-5.001, -1.214, 7.992], [-2.55, -3.795, 8.029], [-7.528, -6.279, 8.043], [-2.557, -6.298, 8.054], [-7.513, -3.757, 8.07], [-7.535, -1.258, 8.068], [-3.85, -3.791, 8.885], [-3.753, -1.274, 8.889], [-6.228, -6.307, 8.893], [-3.877, -6.307, 8.905], [-1.277, -3.776, 8.927], [-1.314, -1.257, 8.926], [-8.816, -6.271, 8.944], [-6.2, -3.757, 8.96], [-6.207, -1.247, 8.965], [-4.234, -5.051, 9.711], [-4.058, -2.547, 9.737], [-5.886, -5.047, 9.721], [-3.393, -0.033, 9.729], [-1.217, -2.513, 9.696], [-8.859, -5.011, 9.736], [-8.771, -7.522, 9.724], [-1.711, -0.006, 9.772], [-5.749, -2.484, 9.838], [-8.307, -2.512, 10.842], [-3.322, -2.638, 10.896], [-9.076, -4.964, 10.982], [-8.714, -7.444, 10.964], [-6.306, -5.09, 11.018], [-3.932, -5.097, 11.048], [-3.787, -0.056, 11.055], [-3.924, -7.508, 11.101], [-5.954, -2.385, 11.228], [-5.183, -6.249, 12.33], [-2.704, -4.208, 12.416], [-5.17, -0.639, 12.547], [-7.612, -2.536, 12.658], [-2.632, -7.483, 12.994], [-7.664, -5.247, 13.097], [-2.682, -1.676, 13.102], [-5.186, -3.363, 13.202], [-6.48, -7.188, 14.954], [-3.909, -5.434, 14.745], [-9.003, -6.216, 14.904], [-1.422, -3.394, 15.039], [-1.46, -0.577, 14.99], [-6.478, -1.468, 15.09], [-6.395, -4.355, 15.113], [-3.951, -2.479, 15.118], [-2.709, -1.435, 17.282], [-5.299, -3.135, 17.407], [-7.794, -5.272, 17.237], [-2.721, -7.163, 17.209], [-2.874, -4.351, 17.166], [-5.195, -6.087, 17.196], [-5.2, -0.435, 17.224], [-7.812, -2.448, 17.262], [-1.498, -3.368, 19.449], [-4.01, -5.21, 19.486], [-6.522, -7.074, 19.449], [-6.564, -1.325, 19.452], [-9.056, -6.109, 19.436], [-1.513, -0.479, 19.462], [-4.008, -2.378, 19.507], [-6.499, -4.242, 19.471]]}}], "notes_on_the_results": {"notes": ["the relaxation of cell 2 stopped before it had settled, so those values aren't a fully relaxed interface's", "the learned potential has this contact's own cell up to 4% from r²SCAN's, so its choice of cells, and the strain energy that the interface energy rests on, are less sure"]}, "run_times": ["structure search with the learned potential PET-MAD, 4 runs (189 to 255 atoms): 1,241 to 1,615 s each on 16 vCPUs (AMD EPYC).", "r²SCAN relaxation in our DFT code, 4 runs (189 to 255 atoms): 538 to 1,428 s each on 16 vCPUs (Intel Xeon).", "r²SCAN single point in our DFT code, 4 runs (189 to 255 atoms): 726 to 2,048 s each on 16 vCPUs (Intel Xeon)."]}